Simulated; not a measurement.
{"formula": "Ho5Si3C", "space_group": "P6_3/mcm", "property": "electric field gradients and quadrupole couplings", "method": {"name": "r²SCAN", "program": "our DFT code", "known_error": "In our tests on 74 crystals, 83 quadrupole couplings of various elements lay typically 10% from the measured ones, and within 25% four times in five, though small ones can be far off."}, "notes": ["The gradients are for atoms at rest. Vzz is the tensor's principal value of largest size. A site's number counts its element's sites in the structure's order.", "In our tests on five metals of lanthanides with 4f in the core, each relaxed in both codes, our DFT code's and VASP's gradients at atoms other than the lanthanide and Pt differed by up to a quarter, and small ones and their asymmetries by more.", "The remaining notes are on the crystal's structure and ground state.", "Ho is calculated as trivalent, with its 4f electrons held in the core, so their moment and levels are left out. Its PAW file is pslibrary's, regenerated with an added f projector that was set by agreement with VASP."], "caution": "Some of these results are doubtful; see the notes after them.", "values": {"sites": {"Ho1": {"Vzz_1e21_V_per_m2": null}, "Ho2": {"Vzz_1e21_V_per_m2": null}, "Si": {"Vzz_1e21_V_per_m2": 3.94, "asymmetry": 0.23}, "C": {"Vzz_1e21_V_per_m2": -1.19, "asymmetry": 0.0, "Vzz_axis": "along c"}}}, "structure": {"cell": {"a": 8.374, "c": 6.401}, "sites": [["Ho", "4d", "1/3", "2/3", 0], ["Ho", "6g", 0.2215, 0, 0.25], ["Si", "6g", 0.5892, 0, 0.25], ["C", "2b", 0, 0, 0]], "relaxed_in": "r²SCAN", "starting_structure": "a calculated one from the Materials Project"}, "ground_state": {"method": "r²SCAN", "program": "our DFT code", "energy_above_hull_meV_per_atom": 33, "magnetic_order_without_4f_moments": "none"}, "notes_on_the_results": {"notes": ["In 10²¹ V/m², Vzz comes out as −1.35 (asymmetry 0.00) at Ho1 and −14.1 (asymmetry 0.16) at Ho2. That isn't given as a value, since the 4f electrons are frozen as a round shell, which leaves out their own gradient.", "By Löwdin's projections, C's p orbital along the axis of Vzz holds 1.16 electrons, and the two across it 1.11 each on average. These counts move charge from anions to cations, so they compare only between sites with like neighbours, and to about 0.03 electron. In our tests an imbalance of under 0.2 electron followed the gradient poorly.", "At Si, a coarser mesh of k-points may change the gradient by up to a quarter, or by 0.04 × 10²¹ V/m² where it is small."]}, "run_times": {"this_property": ["Our DFT code, r²SCAN single point with electric field gradients (18 atoms, 640 k-points): 12 s on 16 vCPUs (AMD EPYC).", "Our DFT code, r²SCAN single point with electric field gradients (18 atoms, 288 k-points): 22 s on 4 vCPUs (AMD EPYC).", "Our DFT code, r²SCAN single point (18 atoms, 288 k-points): 39 s on 4 vCPUs (AMD EPYC).", "Together these used 7.3 vCPU-minutes."]}}